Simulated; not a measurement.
{"series": "Capture at the levels of Sr_Hf–H_i in Hf₀.₅Zr₀.₅O₂ in hafnia's polar orthorhombic form, with Hf and Zr in alternate (001) planes", "what_changes": "the charge", "about": "These values are gathered from the members' own records, and the series may have further members that aren't given here. A pair of members is compared in the methods that have both. The methods disagree on it if two put it in opposite orders, each by more than any stated margin, and it's otherwise too close to tell if one is within that margin. Signs are counted likewise. A percentage is null where the mean size is within the margin. Agreement between methods doesn't show that they're right.", "quantities": [{"quantity": "the level above the valence band, in eV", "methods_and_checks": ["DFT, in supercells of 120 to 224 sites, with the screened hybrid HSE06, r²SCAN with 1/ε∞ of exact exchange (DD-r²SCAN), the middle-range hybrid HISS and plain r²SCAN. Each has its own band edges and its own curves, along the line between the two charges' minima. A small v is a vacancy. HSE06's levels passed their lab check, missing 55 measured ones, mostly in Si, Ge and GaN, by 0.13 eV on average (10% of the gap), while HISS's and r²SCAN's failed it. HSE06's differences within a host missed by 0.14 eV, nearly their own mean size, its only three in oxides were about 0.4 eV too shallow, and no gate oxide or silicon nitride was checked."], "members": [{"member": "(+2/+1)", "note": "Its own record has further notes.", "HSE06": 0.62, "DD-r²SCAN": 0.99, "HISS": 1.04, "r²SCAN": 0.03}, {"member": "(+1/0)", "note": "0 is never the stable charge. Its own record has further notes.", "HSE06": 1.32, "DD-r²SCAN": 1.49, "HISS": 1.88, "r²SCAN": 0.3}, {"member": "(0/-1)", "note": "0 is never the stable charge.", "HSE06": 0.9, "DD-r²SCAN": 1.28, "HISS": 1.37, "r²SCAN": 0.27}, {"member": "(-2/-3)", "note": "-2 is never the stable charge. Its own record has further notes.", "HSE06": 2.49, "DD-r²SCAN": 2.81, "HISS": 3.05, "r²SCAN": 1.7}], "agreement": {"margin": 0.03, "all methods": {"on_each_member's_sign": {"agree": 3, "disagree": 0}, "on_each_pair's_order": {"agree": 5, "disagree": 0}}, "DD-r²SCAN against HSE06": {"on_each_member's_sign": {"agree": 4, "disagree": 0}, "on_each_pair's_order": {"agree": 6, "disagree": 0}, "mean_absolute_difference_as_percent_of_the_mean_size": 23.3, "mean_absolute_difference_in_changes_between_members_as_percent_of_their_mean_size": 11.3}, "HISS against HSE06": {"on_each_member's_sign": {"agree": 4, "disagree": 0}, "on_each_pair's_order": {"agree": 6, "disagree": 0}, "mean_difference": 0.502, "mean_absolute_difference_as_percent_of_the_mean_size": 37.7, "mean_absolute_difference_in_changes_between_members_as_percent_of_their_mean_size": 8.5}, "r²SCAN against HSE06": {"on_each_member's_sign": {"agree": 3, "disagree": 0}, "on_each_pair's_order": {"agree": 5, "disagree": 0}, "mean_difference": -0.758, "mean_absolute_difference_as_percent_of_the_mean_size": 56.8, "mean_absolute_difference_in_changes_between_members_as_percent_of_their_mean_size": 24.0}}}, {"quantity": "the mean of the two charges' relaxation energies, in eV", "methods_and_checks": ["DFT, in supercells of 120 to 224 sites, with the screened hybrid HSE06, r²SCAN with 1/ε∞ of exact exchange (DD-r²SCAN), the middle-range hybrid HISS and plain r²SCAN. Each has its own band edges and its own curves, along the line between the two charges' minima. A small v is a vacancy. These missed their lab check: 20 in HSE06, mostly in GaN, were too large by 0.17 eV on average (53% of their mean), as an offset and not a factor, though changes within a host were good to 28%."], "members": [{"member": "(+2/+1)", "note": "Its own record has further notes. HSE06's, DD-r²SCAN's and r²SCAN's rest on an extended curve.", "HSE06": 1.34, "DD-r²SCAN": 1.38, "HISS": 1.44}, {"member": "(+1/0)", "note": "0 is never the stable charge. Its own record has further notes. HSE06's, DD-r²SCAN's, HISS's and r²SCAN's rest on an extended curve. In r²SCAN the relaxation energy of Sr_Hf–H_i(+1) is from a calculated point that the curves leave out, where the carrier has partly spread.", "HSE06": 3.33, "DD-r²SCAN": 3.38, "HISS": 3.93}, {"member": "(0/-1)", "note": "0 is never the stable charge. HSE06's, DD-r²SCAN's and r²SCAN's rest on an extended curve.", "HSE06": 1.44, "HISS": 1.59, "r²SCAN": 1.15}, {"member": "(-2/-3)", "note": "-2 is never the stable charge. Its own record has further notes.", "HSE06": 2.75, "DD-r²SCAN": 2.88, "HISS": 3.1}]}, {"quantity": "the classical barrier to capturing an electron, in eV, where the level is in the gap and the curves give one under 2.5", "methods_and_checks": ["DFT, in supercells of 120 to 224 sites, with the screened hybrid HSE06, r²SCAN with 1/ε∞ of exact exchange (DD-r²SCAN), the middle-range hybrid HISS and plain r²SCAN. Each has its own band edges and its own curves, along the line between the two charges' minima. A small v is a vacancy. These missed their lab check: half of 16 in HSE06 were 0.12 to 2.3 eV where the measured activation energy is under 0.09, so a high one doesn't show that the real capture is slow."], "members": [{"member": "(+2/+1)", "note": "Its own record has further notes. DD-r²SCAN's and r²SCAN's rest on an extended curve."}, {"member": "(+1/0)", "note": "0 is never the stable charge. Its own record has further notes. HSE06's and HISS's rest on an extended curve.", "HSE06": 0.0, "HISS": 0.0}, {"member": "(0/-1)", "note": "0 is never the stable charge."}, {"member": "(-2/-3)", "note": "-2 is never the stable charge. Its own record has further notes."}]}, {"quantity": "the classical barrier to capturing a hole, in eV, where the level is in the gap and the curves give one under 2.5", "methods_and_checks": ["DFT, in supercells of 120 to 224 sites, with the screened hybrid HSE06, r²SCAN with 1/ε∞ of exact exchange (DD-r²SCAN), the middle-range hybrid HISS and plain r²SCAN. Each has its own band edges and its own curves, along the line between the two charges' minima. A small v is a vacancy. These missed their lab check: half of 16 in HSE06 were 0.12 to 2.3 eV where the measured activation energy is under 0.09, so a high one doesn't show that the real capture is slow."], "members": [{"member": "(+2/+1)", "note": "Its own record has further notes. HSE06's, DD-r²SCAN's and r²SCAN's rest on an extended curve.", "HSE06": 0.07, "DD-r²SCAN": 0.01, "HISS": 0.02}, {"member": "(+1/0)", "note": "0 is never the stable charge. Its own record has further notes."}, {"member": "(0/-1)", "note": "0 is never the stable charge. HSE06's, DD-r²SCAN's and r²SCAN's rest on an extended curve.", "HSE06": 0.03, "DD-r²SCAN": 0.0, "HISS": 0.0}, {"member": "(-2/-3)", "note": "-2 is never the stable charge. Its own record has further notes."}]}]}